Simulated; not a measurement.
{"film": "amorphous Ga–Sn–Zn oxide (Ga:Sn:Zn = 1:2:4)", "defect": "one H in an oxygen vacancy", "series": "Single H atoms in oxygen vacancies in amorphous Ga–Sn–Zn oxide (Ga:Sn:Zn = 1:2:4), from site to site", "method": "Plane-wave PAW DFT in our DFT code, at the one k-point (¼, ¼, ¼) and at the film's own fixed lattice. r²SCAN found the structures, with the middle of a smooth cutoff at 330 eV in the searches and then at 540 eV. HSE06, DD-PBE0 and HISS are single points at those structures, at 510 eV. DD-PBE0 has 1/ε∞ = 0.275 of exact exchange, by the film's calculated ε∞, and HISS is a double range-separated hybrid. An even number of electrons was relaxed without spin, and then tested for a lower magnetic state in r²SCAN, but in the hybrids only at saddles with a narrow gap. \"HSE06, relaxed\" is no single point, but has each structure converged again in HSE06. At each charge DFT relaxed starting structures about the site, and for a full shell that stayed there a learned potential proposed more. The lowest form at the site was taken, which needn't be the lowest in the cell. Where hops were searched, it then settled, step by step, into any lower minimum that it reaches with its electrons kept, either over less than 0.2 eV or, if that minimum is no hop away, by a way no higher than its lowest hop. Values are for the settled form unless they say otherwise. Only forms with the H on metal were searched, and a hydroxyl beside trapped electrons may lie lower, as one did by 1.1 eV in r²SCAN in a cell of amorphous SnO₂. Further electrons count as the defect's if a metal within 4.2 Å of the H has a good share of them, so their trap may be a new bond beside it. Some starts at −1 moved metals, an O or the H by 1 to 3 Å to make room for one, and how fast such a form arises is unknown. The learned potential followed up only the first round of those starts, and only where that gave a new or lower form. A formation energy has the Fermi level at the conduction edge, counts O from ½O₂ and H from ½H₂ at rest, and has Kumagai and Oba's correction for a charge's images. A level (q/q′) is the Fermi level at which those charges tie. Levels are counted from the same method's conduction edge in the perfect cell, with its atoms at rest, so a negative one is in the gap and a positive one in the band. That edge is at Γ, from a 2×2×2 mesh. Electrons that spread over more than a quarter of the atoms are the band's, and give no value. Atoms' shares and charges, lengths and harmonic wavenumbers are r²SCAN's. A free energy adds the ideal gas and three modes for each atom that comes or goes, and no other change in the film's vibrations or edges. To see whether the glass itself had relaxed, each full shell's form was undone, with any missing O put back in the best of up to 25 holes. A form one hop away wasn't, and may include such a gain. It's the end of one of the lowest few hops, and others may end lower. A metal counts as bonded to O and to H within 2.35 and 2.2 Å for Ga, 2.6 and 2.35 Å for Sn and 2.5 and 2.25 Å for Zn. A bond to O is broken or made if it passes that by 0.15 Å on both sides. Coordinates are in Å from the O, the vacant site, the H or the middle of two H.", "film's_making": "The film is modelled by 6 cubic and periodic cells of 165 atoms, with no surface and no hydrogen of their own. They're fully oxidised (Ga at +3, Sn at +4, Zn at +2), so no cation dopes them, and they have no carriers. A learned potential cooled each from a melt, at 30 K/ps from 1,900 to 700 K, at no pressure. Its cations began mixed at random, and cells so small can't show whether they would separate. r²SCAN relaxed the cells to zero pressure, though a cube keeps a shear stress, mostly of 1 to 2 GPa, and aged them: it put a vacancy (neutral, and +2) or a proton at each O, or a hydride beside each metal atom, relaxed, undid that and relaxed again, and kept forms that were over 0.04 eV lower with no O–O or metal–metal bond. A wider search can still find lower ones. A sputtered or ALD film isn't made so, and its structure may differ.", "known_errors": "A random sample of defects was repeated, across some tens of amorphous oxides of In or Sn with various other cations. At the same structures, 34 r²SCAN levels differed in VASP by 0.03 eV, and 70 formation energies by 0.05 (root mean squares; 2 and 4% of the gap). From each method's conduction edge, 136 levels lay on average 0.53 eV higher in r²SCAN than in the RPA with G₀W₀'s edge, and 0.38 higher in HSE06 (20 and 14% of G₀W₀'s gap). DD-PBE0's and HISS's differed from the RPA's by 2 and 4% of it (root mean squares), though their gaps are 19 and 23% wider. None of those was a one-electron level, or that of a hydroxyl's own search. The following tests are of the same methods in amorphous In–Ga–Zn oxides, and not in this film. At 34 sites r²SCAN's search was repeated with twice the effort and another seed. Of their 60 forms, 49 kept their energy within 0.05 eV. Seven came out lower, by up to 0.4 eV (about 30% of r²SCAN's gap), and four higher, by up to 0.75. Forms in five compositions were relaxed again in cells eight times as large, in r²SCAN at the lower cutoff and with no new search. Some bare vacancies then gave their electrons to the band, and fell by 0.4 to 1.5 eV (30% of r²SCAN's gap or more), so the small cell can hold forms that a film wouldn't. They were all three neutral ones whose filled level lay within 0.3 eV of the conduction edge, three of 13 from there to 0.7, and seven of nine at +1 within 0.6, but none of 13 deeper forms. With electrons kept at the defect, 39 levels moved by 0.05 eV (root mean square; 4% of that gap), and 81 formation energies by 0.06, but 20 others, in which more than five atoms move over 0.5 Å, by 0.18 (15%). Those tests were made before starts that rearrange the film were added at −1. With about twice the starts, that form's energy then stayed within 0.05 eV at 11 of 16 sites, fell at two, by up to 0.7 eV (about half of r²SCAN's gap), and rose at three, by up to 0.5. In cells eight times as large, 20 forms with two electrons trapped beside one H were relaxed again too. Five of the nine whose filled level lay over r²SCAN's conduction edge or within 0.3 eV of it gave them to the band, but none of 11 deeper ones. With their electrons kept, their levels moved by 0.05 eV (root mean square; 3% of r²SCAN's gap).", "lab_check": "Nothing that this method gives for defects in this film has been checked against measurements. Against six measured amorphous oxides with Sn or Mg, HSE06's gaps were on average 31% too narrow, and HISS's and DD-PBE0's 12 and 15% off (root mean squares). What follows is of the same method in oxides of In, Ga and Zn alone. We found no measured thermodynamic level or formation energy of this defect in an amorphous film, so those and their trends with composition are unchecked. In crystalline ZnO, r²SCAN makes H on an O site a shallow donor, as is observed. Five of hydrogen's harmonic wavenumbers in crystalline ZnO and In₂O₃ were 5.3% from measured ones in r²SCAN (root mean square, with the stretches' anharmonicity taken out), which just misses our bar of 5%. This defect's two were 8% low and 5% high. HSE06's gap of amorphous InGaZnO₄ is 21% under measured ones, and DD-PBE0's and HISS's are 8 to 9% over.", "cell": {"atoms": "Ga10 Sn20 Zn40 O95", "side_Å": 12.68, "film's_density_g/cm³": 5.86}, "site": "cell 1, site 114 (GaSnZn2), an O that was chosen at random, apart from its cell's others", "that_O_in_the_perfect_film": {"its_metals_(and_how_many_O_each_has)": "Ga at 1.87 Å (4 O), Zn at 1.97 Å (4 O), Sn at 2.11 Å (6 O), Zn at 2.30 Å (5 O)", "Bader_charge_e": -1.31, "electron's_potential_energy_over_the_mean_at_O_eV": -0.28, "atoms_within_3.5_Å_xyz": "O 0.00 0.00 0.00; Ga 0.70 -0.86 1.50; Zn 0.99 -0.54 -1.61; Sn -1.88 0.85 0.44; Zn 1.21 1.95 -0.24; O -0.54 2.54 0.61; O -0.63 -1.98 1.99; O 0.91 0.56 2.70; O 2.31 0.90 -1.56; O -2.89 -0.88 0.20; O 2.31 -1.70 1.41; O -0.01 0.02 -3.21; O -2.37 1.61 -1.46; O -2.06 0.72 2.47; O 2.85 1.44 0.84; O 1.75 -2.33 -1.66"}, "cell's_gap_eV": {"r²SCAN": 1.18, "HSE06": 2.3, "DD-PBE0": 3.24, "HISS": 3.2, "HSE06, relaxed": 2.36}, "calculated_static_permittivity_in_the_correction": 13.1, "charges": [{"charge": "+1", "starting_structures": "28", "hydrogen_is": "H on metal", "hydrogen": [{"nearest_O_Å": 2.621, "its_metals": "Zn at 1.64 Å (3 O), Ga at 1.70 Å (3 O)", "Bader_charge_e": -0.46}], "from_the_chosen_site_Å": 0.61, "film's_change": {"furthest_move": "O by 1.13 Å", "move_over_0.5_Å": "2 O and 1 Zn", "bonds_broken": "2 Zn–O", "bonds_made": "1 Sn–O and 2 Zn–O"}, "atoms_within_3.5_Å_xyz": "H 0.00 0.00 0.00; Zn 0.68 0.11 -1.49; Ga 0.49 -0.52 1.55; O -1.00 -1.45 1.94; O 0.55 1.03 2.54; Sn -2.39 1.48 0.58; O 2.01 1.49 -1.49; Zn 1.08 2.71 -0.24; O 2.08 -1.36 1.65; O -0.81 2.85 0.59; O -0.39 0.71 -3.01; O 1.12 -1.45 -2.60; O -3.19 -0.30 0.27; O -1.57 -2.70 -0.96; O 2.57 1.98 0.93; Zn -1.22 -3.14 0.84", "H's_wavenumbers_cm⁻¹": [1740, 832, 555], "formation_energy_eV": {"r²SCAN": 3.52, "HSE06": 3.67, "DD-PBE0": 4.09, "HISS": 4.27, "HSE06, relaxed": 3.7}, "of_which_the_images'_correction_in_r²SCAN_eV": 0.1, "a_lower_form_one_hop_away": {"hop": "from H on metal to a hydroxyl", "barrier_in_r²SCAN_eV": 1.26, "formation_energy_eV": {"r²SCAN": 2.92, "HSE06": 3.1, "DD-PBE0": 3.56, "HISS": 3.91, "HSE06, relaxed": 3.13}}, "to_add_for_a_free_energy_eV": {"note": "Those two gases can't be in equilibrium together. In H₂, water sets a far lower potential for O, which wasn't calculated."}}, {"charge": "0", "starting_structures": "7, of which 5 gave electrons to the conduction band", "hydrogen_is": "H on metal", "hydrogen": [{"nearest_O_Å": 2.607, "its_metals": "Zn at 1.62 Å (3 O), Ga at 1.65 Å (3 O)", "Bader_charge_e": -0.46}], "trapped_electrons": {"of_the_highest_filled_level": "Sn with 5 O has 30% (and gains 0.57 e)"}, "from_the_chosen_site_Å": 0.94, "film's_change": {"furthest_move": "O by 1.17 Å", "move_over_0.5_Å": "2 O and 1 Zn", "bonds_broken": "2 Zn–O", "bonds_made": "1 Sn–O and 3 Zn–O"}, "trapped_electrons'_Kohn–Sham_level_eV": {"r²SCAN": 0.05, "HSE06": -0.52, "DD-PBE0": -1.37, "HISS": -1.07, "HSE06, relaxed": -0.64}, "formation_energy_eV": {"r²SCAN": 4.15, "HSE06": 4.12, "DD-PBE0": 4.16, "HISS": 4.42, "HSE06, relaxed": 4.11}}, {"charge": "−1", "starting_structures": "72, of which 41 gave electrons to the conduction band, 6 trapped their charge elsewhere in the film and 1 went to another place or bonding", "hydrogen_is": "H on metal", "hydrogen": [{"nearest_O_Å": 2.559, "its_metals": "Ga at 1.60 Å (3 O), Zn at 1.76 Å (3 O)", "Bader_charge_e": -0.45}], "trapped_electrons": {"of_the_highest_filled_level": "Sn with 3 O has 24% (and gains 1.05 e), Zn with 3 O has 9% (and gains 0.17 e)", "closest_of_those_metals": "Sn–Zn at 2.87 Å, against 3.80 in the perfect film"}, "from_the_chosen_site_Å": 1.81, "film's_change": {"furthest_move": "Zn by 1.17 Å", "move_over_0.5_Å": "5 Zn, 4 O, 1 Sn and 1 Ga", "bonds_broken": "1 Ga–O, 1 Sn–O and 5 Zn–O", "bonds_made": "1 Ga–O, 1 Sn–O and 6 Zn–O"}, "atoms_within_3.5_Å_xyz": "H 0.00 0.00 0.00; Ga -0.32 -0.02 1.57; Zn -0.60 0.82 -1.43; O 1.12 -0.97 2.09; O -0.11 -0.78 -2.57; O 0.85 2.14 -1.52; O -1.94 -0.84 1.91; O -0.42 1.57 2.55; O 1.57 2.59 0.87; Zn 1.25 -2.68 1.20; Zn 2.75 1.62 -0.22; Sn -2.92 1.46 0.12; Zn 0.07 3.38 -0.21; Zn -1.31 -2.24 -2.19; Zn -2.22 -2.52 0.80", "H's_wavenumbers_cm⁻¹": [1836, 867, 512], "trapped_electrons'_Kohn–Sham_level_eV": {"r²SCAN": -0.62, "HSE06": -1.37, "DD-PBE0": -2.24, "HISS": -1.98, "HSE06, relaxed": -1.4}, "formation_energy_eV": {"r²SCAN": 4.68, "HSE06": 4.29, "DD-PBE0": 3.9, "HISS": 4.02, "HSE06, relaxed": 4.24}, "of_which_the_images'_correction_in_r²SCAN_eV": 0.05, "to_add_for_a_free_energy_eV": {"note": "Those two gases can't be in equilibrium together. In H₂, water sets a far lower potential for O, which wasn't calculated."}}], "level_(+1/−1)_from_the_conduction_edge_eV": {"r²SCAN": 0.58, "HSE06": 0.31, "DD-PBE0": -0.1, "HISS": -0.12, "HSE06, relaxed": 0.27}, "that_level_with_the_lower_forms_one_hop_away_eV": {"r²SCAN": 0.88, "HSE06": 0.6, "DD-PBE0": 0.17, "HISS": 0.06, "HSE06, relaxed": 0.56}, "stable_charge_at_the_conduction_edge,_before_any_hop": {"r²SCAN": "+1", "HSE06": "+1", "DD-PBE0": "−1", "HISS": "−1", "HSE06, relaxed": "+1"}, "those_methods_agree_on_it": false, "formation_energy_of_this_site's_vacancy_with_no_H,_before_any_settling_elsewhere,_by_charge_eV": {"+2": {"r²SCAN": 4.4, "HSE06": 4.67, "DD-PBE0": 5.51, "HISS": 5.7, "HSE06, relaxed": 4.73}, "0": {"r²SCAN": 4.13, "HSE06": 4.04, "DD-PBE0": 4.11, "HISS": 4.53, "HSE06, relaxed": 4.03}}, "energy_of_filling_it_from_H₂,_for_each_H,_with_electrons_at_the_conduction_edge_eV": {"from charge 0 to +1": {"r²SCAN": -0.61, "HSE06": -0.37, "DD-PBE0": -0.02, "HISS": -0.26, "HSE06, relaxed": -0.33}, "from charge +2 to +1": {"r²SCAN": -0.88, "HSE06": -1.0, "DD-PBE0": -1.42, "HISS": -1.43, "HSE06, relaxed": -1.02}}, "notes": ["At charge +1, the film doesn't go back once the defect is undone, but in r²SCAN stays 0.06 eV over where it began.", "At charge 0, in r²SCAN and HSE06, the highest filled level lies over the conduction edge or within 0.6 eV of it, so in a larger cell the band may take its electrons.", "At charge −1, a start whose charge was trapped further off, and so doesn't count as this defect's, lay 0.4 eV lower in the search.", "In DD-PBE0 and HISS, the other charge is the stable one after that hop."], "note_on_the_runs": "A run of rough relaxations has up to four, with the time of all and the steps of the longest.", "run_times": ["rough r²SCAN relaxations of a search, in our DFT code, 51 runs (165 atoms): 95 to 2,196 s each on 4 vCPUs (AMD EPYC, AMD EPYC 9755, Intel Xeon).", "relaxations with a learned potential, and not DFT, 2 runs (165 atoms): 7 to 8 s each on one shared H100.", "r²SCAN relaxation and single point, in our DFT code, 6 runs (165 atoms): 173 to 549 s each on 8 vCPUs (AMD EPYC, Intel Xeon, Intel Xeon 6975P-C).", "single points in HSE06, DD-PBE0, HISS, with the search for lower states, in our DFT code, 3 runs (165 atoms): 41 to 144 s each on one H100.", "HSE06 relaxation and single point, in our DFT code, 4 runs (165 atoms): 22 to 67 s each on one H100.", "r²SCAN force constants by finite differences, in our DFT code, 3 runs (165 atoms): 150 to 294 s each on 8 vCPUs (AMD EPYC, Intel Xeon).", "the molecule O₂ in each method, in our DFT code (2 atoms): 256 s on 8 vCPUs (AMD EPYC).", "the molecule H₂ in each method, in our DFT code (2 atoms): 149 s on 8 vCPUs (AMD EPYC).", "single points in HSE06, DD-PBE0, HISS, with the search for lower states, in our DFT code (165 atoms): 678 s on 16 vCPUs (AMD EPYC).", "single points in r²SCAN, HSE06, DD-PBE0, HISS, with the search for lower states, in our DFT code (165 atoms): 149 s on one H100.", "single points in HSE06, with the search for lower states, in our DFT code (165 atoms): 39 s on one H100."]}